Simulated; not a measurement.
{"formula": "KGaCr2O8", "space_group": "C2/m", "property": "effective masses", "method": {"name": "r²SCAN without spin–orbit coupling or phonons, as the bare bands' conductivity masses, averaged over each edge's carriers at 300 K", "program": "The DFT code and BoltzTraP2 26.3.1"}, "notes": ["A carrier's mass is the harmonic mean over directions.", "The distance to the next band is the least at one k-point, among the states within 0.1 eV of the edge.", "Coordinates of k are in the reciprocal axes of the conventional cell.", "The remaining notes are on the crystal's structure and ground state.", "In a chromate or an alkali metal's vanadate, the gap in r²SCAN can be too wide, as four were by 15 to 23% in our tests."], "caution": "Some of these results are doubtful; see the notes after them.", "structure": {"cell": {"a": 8.53, "b": 5.441, "c": 7.676, "beta": 95.2}, "sites": [["K", "2a", 0, 0, 0], ["Ga", "2c", 0, 0, 0.5], ["Cr", "4i", 0.3757, 0, 0.7038], ["O", "4i", 0.2288, 0, 0.552], ["O", "4i", 0.3165, 0, 0.8951], ["O", "8j", 0.0162, 0.2485, 0.3181]], "relaxed_in": "r²SCAN", "starting_structure": "a calculated one from the Materials Cloud three-dimensional crystals database, as copied in the data set Massive Atomic Diversity"}, "values": {"electron_mass_mₑ": 3.8, "electron_masses_by_direction_mₑ": {"at 5° from a": 2.8, "along b": 2.8, "at 5° from the normal to the ab plane": 12}, "electron_density_of_states_mass_mₑ": 6.2, "effective_density_of_conduction_states_at_300_K_per_cm3": 3.8e+20, "conduction_bottom_at": "near k = (0.99, 0.3, −0.02)", "distance_to_the_next_conduction_band_eV": 0.25, "hole_mass_mₑ": 3.1, "hole_masses_by_direction_mₑ": {"along b": 1.4, "at 42° from a": 4.7, "at 42° from the normal to the ab plane": 16}, "hole_density_of_states_mass_mₑ": 4.6, "effective_density_of_valence_states_at_300_K_per_cm3": 2.5e+20, "valence_top_at": "zone-boundary point k = (0, 0, 0.5)", "distance_to_the_next_valence_band_eV": 0.17}, "ground_state": {"method": "r²SCAN", "program": "dft", "energy_above_hull_meV_per_atom": 0, "magnetic_order": "none"}, "notes_on_the_results": {"on_the_method": {"known_error": "We have no test on bands as narrow as its electrons' and holes', whose masses depend strongly on the functional, and whose real carriers often hop as small polarons."}}, "run_times": {"this_property": ["r²SCAN single point with band energies, 2 runs (12 atoms, 63 k-points): 8 s (bands at 1 k-point) and 14 s (bands at 88 k-points) on 4 vCPUs (AMD EPYC).", "r²SCAN single point with band energies, 4 runs (12 atoms, 63 k-points): from 10 s (bands at 320 k-points) to 12 s (bands at 258 k-points) on 16 vCPUs (AMD EPYC), summing to 45 s.", "BoltzTraP2, band interpolation and Boltzmann transport (12 atoms, 6 bands, 593 irreducible k-points): 12 s on 4 vCPUs (Intel Xeon).", "Together these used 14 vCPU-minutes."]}}